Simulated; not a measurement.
{"formula": "SrAgIn2", "space_group": "R3m", "property": "optical response and colour of a metal", "method": {"name": "r²SCAN", "program": "dft", "known_error": "In our tests on 21 metals, its reflectance near 633 nm missed the measured one by 4 percentage points in the median, but by 19 to 28 in copper, TiN and AuAl₂, and in an earlier test by 38 in VN."}, "notes": ["The spectrum is that of independent particles, without local fields or spin–orbit coupling. The free electrons' damping isn't calculated, but taken as 0.1 eV. The transitions between bands are smeared by 0.1 eV, and their lifetimes, which would smooth peaks and dips, are left out.", "A reflectance is a flat surface's at normal incidence, and the colour is that of its mirror reflection in daylight. They and ε are means over polarisations. The film is free-standing and has that mean ε, and the sunlight is AM1.5G. The sphere is far smaller than the wavelength, and a value for a range is a mean over photon energy. The dip is the lowest clear local minimum from 390 to 750 nm, and its place is only rough.", "r²SCAN puts the filled d bands of Ag too high, so any transitions from them begin too low, in a true metal by some tenths of an eV.", "The lowest plasmon is taken as the first energy at which ε₁ rises through zero with an ε₂ under 2, or under 5 if that zero is sharp. The strongest peak of energy loss can lie far higher. Over 8 eV ε₁ often grazes zero, so the plasmon can be many eV wide, and another zero could have counted. Its energy hasn't been tested against measurement."], "caution": "The crystal's structure or ground state is in some doubt; see the notes after the results.", "structure": {"cell": {"a": 4.754, "c": 17.628}, "sites": [["Sr", "3a", 0, 0, 0], ["Ag", "3a", 0, 0, 0.19], ["In", "3a", 0, 0, 0.5432], ["In", "3a", 0, 0, 0.7891]], "relaxed_in": "r²SCAN", "starting_structure": "a calculated one from the Alexandria database"}, "values": {"unscreened_plasma_energy_of_free_electrons_eV": 4.86, "least_unscreened_plasma_energy_over_polarisations_eV": 3.97, "polarisation_of_plasmon_and_onset": "across c", "lowest_plasmon_eV": 9.8, "interband_onset_eV": null, "reflectance_percent": {"450 nm": 49, "550 nm": 50, "633 nm": 55, "650 nm": 57}, "permittivity_at_633_nm": {"ε1": -5.2, "ε2": 13}, "dip_in_reflectance": {"wavelength_nm": 490, "reflectance_percent": 46}, "interband_ε2": {"0.5 eV": 28, "0.75 eV": 28, "1 eV": 24, "1.25 eV": 20, "1.5 eV": 22, "2 eV": 12, "3 eV": 13, "5 eV": 3.0}, "plasmonic_quality_−ε1/ε2_at_633_nm": 0.41, "colour_CIELAB": {"L*": 76, "a*": 3, "b*": 1, "C*": 3}, "sunlight_absorbed_by_an_opaque_piece_percent": 41, "daylight_through_a_10_nm_film_percent": 36, "width_of_hyperbolic_range_eV": 0.0, "absorption_of_a_small_sphere_in_water_um2_per_um3": {"400 to 700 nm": 20, "700 to 1350 nm": 6.3}, "mean_interband_ε2_from_800_to_2500_nm": 24}, "ground_state": {"method": "r²SCAN", "program": "dft", "energy_above_hull_meV_per_atom": 93, "magnetic_order": "none"}, "notes_on_the_results": {"notes": ["The free electrons' plasma energy is 4.86 eV (5.2 across c and 4.0 along c). The plasmon is given for light polarised across c, where the crystal conducts best. With the transitions between bands, the lowest plasmon lies at 9.80 eV, where that polarisation's ε₁ rises through zero and ε₂, with the free electrons' part, is 0.57.", "Up to 8 eV, the mean ε₂ of the transitions between bands has a local peak of 13 at 3.0 eV. For light polarised across c, the ε₂ of the transitions between bands is already over 1 at 0.3 eV, the lowest energy that is looked at, so no onset is given. A clear window, in which it stays under 1 just above the plasmon, is looked for only where the plasmon lies under 5 eV.", "At 633 nm, by axis, ε is −6.6 + 15i across c and −2.3 + 6.8i along c. Depending on the polarisation, it reflects 60% across c and 45% along c, a contrast of 15 points.", "Between 0.5 and 5 eV, a small sphere of it in water absorbs with its most prominent peak at 2.00 eV, where its cross-section for each volume is 19 μm² per μm³ and ε is −1.4 + 6.3i for the polarisation that absorbs most. By 5 eV that cross-section has risen further, to 167. The sphere's plasmon needs ε₁ near −3.5 and a small ε₂.", "From 2.07 eV to 2.77 eV, ε₁ is negative for one polarisation and positive for another, and that is the widest of several such stretches. But to count as hyperbolic it has to be larger in size than ε₂ in both, and no such range is 0.05 eV wide. Within that stretch it comes nearest at 2.32 eV, where ε is −6.8 + 11i across c and 4.9 + 7.3i along c.", "The remaining notes are on the crystal's structure and ground state.", "Another structure of this formula, one from OQMD in space group Cmcm, lies 70 meV per atom below the crystal."]}, "run_times": {"this_property": ["r²SCAN single point with independent-particle optics (4 atoms, 675 k-points, 65 bands, k·p interpolation between the k-points): 1.7 min on 4 vCPUs (Intel Xeon)."]}}